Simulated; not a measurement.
{"formula": "AgF3", "space_group": "P6_122", "property": "electric field gradients and quadrupole couplings", "method": {"name": "r²SCAN", "program": "dft", "known_error": "In our tests on 74 crystals, 83 quadrupole couplings of various elements lay typically 10% from the measured ones, and within 25% four times in five, though small ones can be far off."}, "notes": ["The gradients are for atoms at rest. Vzz is the tensor's principal value of largest size. A site's number counts its element's sites in the structure's order.", "The remaining notes are on the crystal's structure and ground state.", "In our tests on oxides and fluorides of Cu or Ag that is beyond divalent, the gap in r²SCAN was typically 45 to 65% narrower than HSE06's, which may itself be too wide."], "structure": {"cell": {"a": 5.032, "c": 15.417}, "sites": [["Ag", "6b", 0.2792, 0.5584, 0.25], ["F", "6a", 0.2316, 0, 0], ["F", "12c", 0.1315, 0.4615, 0.6634]], "relaxed_in": "r²SCAN", "starting_structure": "a calculated one from the Materials Project"}, "values": {"sites": {"Ag": {"Vzz_1e21_V_per_m2": -25.3, "asymmetry": 0.01, "Vzz_axis": "at 87° to its shortest bond (to F)"}, "F1": {"Vzz_1e21_V_per_m2": 17.6, "asymmetry": 0.79}, "F2": {"Vzz_1e21_V_per_m2": 27.5, "asymmetry": 0.06}}}, "ground_state": {"method": "r²SCAN", "program": "dft", "energy_above_hull_meV_per_atom": 0, "magnetic_order": "none"}, "notes_on_the_results": {"notes": ["Among the atoms of Ag, Vzz lies along 6 different directions.", "By Löwdin's projections, Ag's d orbitals hold 9.02 electrons, and dxy + dx²−y² − (dxz + dyz)/2 − dz² is −0.75, with z along the axis of Vzz. These counts move charge from anions to cations, so they compare only between sites with like neighbours, and to about 0.03 electron. A positive imbalance makes Vzz more positive, but uneven p orbitals, which aren't counted, often outweigh it."]}, "run_times": {"this_property": ["r²SCAN single point with electric field gradients (24 atoms, 192 k-points): 26 s on 4 vCPUs (AMD EPYC).", "r²SCAN single point (24 atoms, 192 k-points): 34 s on 4 vCPUs (AMD EPYC).", "Together these used 4.0 vCPU-minutes."]}}